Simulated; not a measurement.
{"formula": "Ba6AgSe2I3", "space_group": "C2/m", "property": "electric field gradients and quadrupole couplings", "method": {"name": "r²SCAN+rVV10", "program": "dft", "known_error": "In our tests on 74 crystals, none a known magnet or with a U, 83 quadrupole couplings lay typically 10% from the measured ones, but small ones can be far off, and in four salts with nearly degenerate d orbitals Fe's Mössbauer splittings were mostly 1.6 to 3 times too large."}, "notes": ["The gradients are for atoms at rest. Vzz is the tensor's principal value of largest size. A coupling is the size of eQVzz/h, for the isotope's tabulated quadrupole moment Q (Stone, IAEA, INDC(NDS)-0833, 2021). A site's number counts its element's sites in the structure's order.", "Spin–orbit coupling is left out, which can move the gradients at and beside I. In our tests it moved some heavy elements' by next to nothing, and Bi's in Bi₂Se₃ by over half.", "The gradients are those of the magnetic state, whose order, uneven filling of the orbitals or slight distortion can give a site a gradient or an asymmetry that the structure's symmetry forbids. Where it makes a site's atoms differ, the largest is given. An NQR line leaves out the hyperfine field of that order, which would split it.", "The remaining notes are on the crystal's structure and ground state.", "r²SCAN+rVV10 can give a metal moments that are too large, or that the real one lacks, and can choose the wrong order."], "caution": "Some of these results are doubtful; see the notes after them.", "values": {"sites": {"Ag": {"Vzz_1e21_V_per_m2": -0.46, "asymmetry": 0.13}, "Ba1": {"Vzz_1e21_V_per_m2": -1.57, "asymmetry": 0.82, "isotope": "137Ba", "quadrupole_coupling_size_MHz": 8.95, "highest_NQR_line_MHz": 4.94}, "Ba2": {"Vzz_1e21_V_per_m2": -1.57, "asymmetry": 0.85, "isotope": "137Ba", "quadrupole_coupling_size_MHz": 8.97, "highest_NQR_line_MHz": 5.0}, "Se": {"Vzz_1e21_V_per_m2": 2.11, "asymmetry": 0.01}, "I1": {"Vzz_1e21_V_per_m2": -2.75, "asymmetry": 0.22, "Vzz_axis": "at 83° to its shortest bond (to Ba)", "isotope": "127I", "quadrupole_coupling_size_MHz": 45.8, "highest_NQR_line_MHz": 13.6}, "I2": {"Vzz_1e21_V_per_m2": 1.35, "asymmetry": 0.52, "Vzz_axis": "at 48° to its shortest bond (to Ba)", "isotope": "127I", "quadrupole_coupling_size_MHz": 22.4, "highest_NQR_line_MHz": 6.42}}}, "structure": {"cell": {"a": 8.301, "b": 14.377, "c": 8.564, "beta": 108.87}, "sites": [["Ag", "2a", 0, 0, 0], ["Ba", "4i", 0.2627, 0, 0.7832], ["Ba", "8j", 0.2395, 0.1676, 0.216], ["Se", "4g", 0, 0.3337, 0], ["I", "2d", 0, 0.5, 0.5], ["I", "4h", 0, 0.1682, 0.5]], "relaxed_in": "r²SCAN+rVV10", "starting_structure": "a calculated one from the Alexandria database"}, "ground_state": {"method": "r²SCAN+rVV10", "program": "dft", "energy_above_hull_meV_per_atom": 23, "magnetic_order": "antiferromagnetic"}, "notes_on_the_results": {"notes": ["By Löwdin's projections, I1's p orbital along the axis of Vzz holds 1.76 electrons, and the two across it 1.76 each on average; I2's p orbital along the axis of Vzz holds 1.76 electrons, and the two across it 1.76 each on average. These counts move charge from anions to cations, so they compare only between sites with like neighbours, and to about 0.03 electron. In our tests an imbalance of under 0.2 electron followed the gradient poorly.", "At Ag, Ba1, Ba2 and Se, a coarser mesh of k-points may change the gradient by up to a quarter, or by 0.04 × 10²¹ V/m² where it is small.", "Where the asymmetry is near 1, Vzz's sign and axis say little."]}, "run_times": {"this_property": ["r²SCAN+rVV10 single point with electric field gradients, 2 runs (24 atoms, spin-polarised): 3.8 min (108 k-points) and 13 min (216 k-points) on 16 vCPUs (Intel Xeon).", "r²SCAN+rVV10 single point (24 atoms, 108 k-points, spin-polarised): 5.1 min on 16 vCPUs (Intel Xeon).", "Together these used 6.0 vCPU-hours."]}}